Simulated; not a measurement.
{"formula": "Sr2CmO4", "space_group": "Pbam", "property": "refractive index and optical absorption", "method": {"name": "r²SCAN by independent particles, moved to HSE06's gap, without excitons, local fields, phonons or spin–orbit coupling", "program": "dft", "known_error": "We have no test on magnets, and in our tests on 54 other crystals with direct gaps over 1.2 eV, it missed the refractive index measured below the gap by 3% on average."}, "notes": ["The onsets share the error of HSE06's gap. We have no test on such magnets, and in our tests on four magnetic dioxides of actinides HSE06 missed the measured gap by 0.3 eV on average.", "The remaining notes are on the crystal's structure and ground state.", "Nearly all the compounds of Cm from which the hull is built are copies of like elements' compounds, so a missing competing phase is likelier than usual.", "A partly filled 5f shell has several states in r²SCAN, and a calculation can end in one that is up to 0.1 eV per atom above the lowest, with another gap and another ranking of the magnetic orders.", "The ground state's moments on curium are the spins alone, without the orbital moments that spin–orbit coupling brings. The real moments on curium, and their order, may be quite different, or they may vanish.", "r²SCAN puts the filled 5f levels of curium too high and the empty ones too low, so the real gap may be much wider than r²SCAN's, as it was by 1.5 to 2 eV in our tests of three dioxides.", "r²SCAN can choose the wrong magnetic order, or give one to a crystal that really has none."], "caution": "Some of these results are doubtful; see the notes after them.", "structure": {"cell": {"a": 6.169, "b": 10.082, "c": 3.627}, "sites": [["Sr", "4g", 0.0696, 0.3227, 0], ["Cm", "2b", 0, 0, 0.5], ["O", "4g", 0.2311, 0.0478, 0], ["O", "4h", 0.1368, 0.8085, 0.5]], "relaxed_in": "r²SCAN", "starting_structure": "a guess, made by putting other elements into another crystal's structure, with its cell estimated from like compounds, by learned potentials and a fit to DFT's volumes"}, "values": {"refractive_index_at_long_wavelengths": 2.1, "electronic_permittivity": 4.4, "refractive_index_at_589_nm": 2.36, "refractive_index_at_589_nm_by_polarisation": {"along a": 2.17, "along b": 2.62, "along c": 2.28}, "birefringence_at_long_wavelengths": 0.227, "birefringence_at_589_nm": 0.443, "abbe_number": null, "onset_of_direct_absorption_at_1_per_μm_eV": 1.93, "onset_above_band_gap_eV": 0.14, "onset_of_direct_absorption_at_10_per_μm_eV": 2.09, "direct_absorption_at_589_nm_per_μm": 10, "efficiency_of_an_ideal_solar_cell_0.5_μm_thick_by_direct_absorption_percent": 21.3}, "ground_state": {"method": "r²SCAN", "program": "dft", "energy_above_hull_meV_per_atom": 0, "magnetic_order": "antiferromagnetic"}, "notes_on_the_results": {"notes": ["Every transition is moved up by 1.25 eV, which makes the least direct gap 1.93 eV, as in HSE06. The band gap in HSE06 is 1.80 eV, and without phonons nothing is absorbed between the two.", "The transition across r²SCAN's least direct gap is weak: its Kane energy 2|p|²/m is 0.02 eV, as a mean over polarisations (0.00 along a, 0.00 along b and 0.06 along c). That is summed over the 2 transitions within about 0.03 eV of the lowest. No transition at that point up to 3.0 eV higher has a mean Kane energy of 1 eV.", "The polarisations' onsets lie close together: their spread, from where one reaches 1 per μm to where all do, is 0.02 eV.", "Up to 9 eV, the mean ε₂, smoothed by 0.1 eV, has 5 peaks, of which the lowest in energy and the most prominent are 2.0 at 2.2 eV, 1.4 at 3.8 eV, 4.1 at 5.6 eV and 4.4 at 8.3 eV.", "Light of 589 nm lies above the direct gap, so the index there is the real part of a complex one, which we haven't tested and which can change fast with the wavelength. The mean index doesn't rise from 656 nm to 486, where it is 2.41 and 2.08, so it has no Abbe number.", "Sunlight (AM1.5G) offers 19.8 mA/cm² above the band gap of 1.80 eV, of which a film 500 nm thick on a mirror, with no reflection at its front, absorbs 15.5 by direct transitions. With only the radiative loss of a perfect absorber with that gap, a film's efficiency would be 21.3%. That is as uncertain as the absorption near the edge.", "The shift exceeds the gap that it corrects, so the strength of the absorption near the edge is uncertain. Where that absorption is strong, the index is uncertain too, even at long wavelengths. In a magnet one shift for all transitions is crude, and those within an ion's own shell, which colour many such crystals, are missing. With Cm, spin–orbit coupling could lower the edge by anything from almost nothing to about 1.2 eV, and no value from this spectrum is corrected for that. If p, d or f levels of Cm form a band edge, spin–orbit coupling mixes them, which can brighten a weak or forbidden transition, though not one that parity forbids. r²SCAN misplaces the f levels of Cm, so the transitions from or to them are unreliable."]}, "run_times": {"this_property": ["HSE06 single point with band energies, 2 runs (28 atoms, 18 k-points, bands at 6 k-points, spin-polarised): 10 to 15 min each on 16 vCPUs (Intel Xeon).", "PBEsol+U single point, 2 runs (28 atoms, 8 k-points, spin-polarised): 25 to 29 s each on 4 vCPUs (Intel Xeon).", "PBEsol+U search for the lowest filling of the orbitals (28 atoms, 8 k-points, spin-polarised, light settings): 16 s on 4 vCPUs (Intel Xeon).", "r²SCAN single point with independent-particle optics, 2 runs (28 atoms, 90 k-points, spin-polarised): 65 s (1 k-point for the optics, 125 empty bands) and 27 min (181 empty bands, k·p interpolation between the k-points) on 16 vCPUs (Intel Xeon).", "Together these used 14 vCPU-hours."]}}